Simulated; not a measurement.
{"formula": "C8H2O4F4·2H2O", "space_group": "P2_1/c", "property": "spin–orbit splittings at the band edges", "method": {"name": "r²SCAN with spin–orbit coupling", "program": "dft", "known_error": "In our tests on 11 semiconductors with no atom heavier than tellurium, r²SCAN's split-off energies were typically 5% under the measured ones (in Carrier and Wei, arXiv:cond-mat/0403409), while its gaps are usually too narrow, and its spin splittings have had only one test against measurement (Sakano et al., arXiv:1205.3005)."}, "notes": ["The bands, and so the gap, were made self-consistent with spin–orbit coupling, with no atom moved.", "The crystal has an inversion, which with time reversal keeps every level twofold, so no band's spins are split.", "Coordinates of k are in the reciprocal axes of the conventional cell.", "The remaining notes are on the crystal's structure and ground state.", "In a crystal of molecules, the gap in r²SCAN+rVV10 was typically 35 to 45% narrower than by G₀W₀ in our tests."], "caution": "The crystal's structure or ground state is in some doubt; see the notes after the results.", "values": {"r²SCAN_gap_without_the_coupling_eV": 3.14, "r²SCAN_gap_with_the_coupling_eV": 3.14, "valence_top_at": "Γ", "conduction_bottom_at": "near k = (0.33, 0, 0.42)", "valence_spin_splitting_meV": 0, "valence_spin_splitting_coefficient_α_eV_Å": 0, "conduction_spin_splitting_meV": 0, "conduction_spin_splitting_coefficient_α_eV_Å": 0}, "structure": {"cell": {"a": 8.795, "b": 8.168, "c": 6.436, "beta": 100.37}, "sites": [["C", "4e", 0.0317, 0.0631, 0.2012], ["C", "4e", 0.1207, 0.5212, 0.3817], ["C", "4e", 0.1492, 0.0407, 0.0869], ["C", "4e", 0.2484, 0.5352, 0.2586], ["H", "4e", 0.332, 0.6643, 0.0562], ["H", "4e", 0.4584, 0.2174, 0.9612], ["H", "4e", 0.4781, 0.1312, 0.6138], ["O", "4e", 0.2315, 0.6518, 0.1195], ["O", "4e", 0.3582, 0.06, 0.7896], ["O", "4e", 0.4661, 0.7065, 0.963], ["F", "4e", 0.0707, 0.1251, 0.3951], ["F", "4e", 0.2923, 0.0772, 0.1824]], "relaxed_in": "r²SCAN+rVV10", "starting_structure": "a measured one from the Crystallography Open Database"}, "ground_state": {"method": "r²SCAN+rVV10", "program": "dft", "energy_above_hull_meV_per_atom": 213, "magnetic_order": "none"}, "notes_on_the_results": {"notes": ["Without the coupling, neither edge is a threefold level that lies clear of the other bands, so no split-off energy is given.", "The remaining notes are on the crystal's structure and ground state.", "The crystal's relaxation moved far from the starting structure.", "Its volume ends 7% smaller and its cell's c ends 12% shorter than in the measured structure from which it began. The calculation leaves out thermal and zero-point expansion."]}, "run_times": {"this_property": ["r²SCAN single point, 2 runs (48 atoms): 5 s (24 k-points) and 9 s (90 k-points) on 16 vCPUs (AMD EPYC).", "r²SCAN single point with band energies, 2 runs (48 atoms, 24 k-points): 8 s (bands at 51 k-points) and 19 s (bands at 71 k-points) on 16 vCPUs (AMD EPYC).", "r²SCAN+SOC single point with band energies (48 atoms, 24 k-points, with a search for the band edges over many further k-points): 13 s on 16 vCPUs (AMD EPYC).", "Together these used 14 vCPU-minutes."]}}